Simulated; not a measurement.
{"formula": "Y2MgRu3", "space_group": "P6_3/mmc", "property": "plasma frequency and Fermi velocity", "method": {"name": "r²SCAN", "program": "The DFT code and BoltzTraP2 26.3.1", "known_error": "In our tests on 28 metals, its plasma frequencies missed the measured ones by 13% in the median and were mostly too high, most of all in the magnets Fe and FeSn, at 1.7 and 2.6 times the measured."}, "notes": ["BoltzTraP2 interpolated the bands from 488 irreducible k-points. The sums over the Fermi surface are at 300 K, without spin–orbit coupling. The plasma frequency is Drude's, unscreened. All electrons are taken to have one mean free path λ, which isn't calculated. Correlations that make electrons heavier are left out.", "These are the figures of the magnetic order that is given, and can change much with that order.", "The remaining notes are on the crystal's structure and ground state.", "r²SCAN can give a metal moments that are too large, or that the real one lacks, and can choose the wrong order."], "caution": "The crystal's structure or ground state is in some doubt; see the notes after the results.", "structure": {"cell": {"a": 5.409, "c": 8.843}, "sites": [["Y", "4f", "1/3", "2/3", 0.071], ["Mg", "2a", 0, 0, 0], ["Ru", "6h", 0.8286, 0.6572, 0.25]], "relaxed_in": "r²SCAN", "starting_structure": "a calculated one from the Open Quantum Materials Database"}, "values": {"plasma_frequency_eV": 3.97, "rms_fermi_velocity_1e5_m_per_s": 3.81, "resistivity_times_mean_free_path_1e-16_ohm_m2": 12.8, "lowest_plasma_frequency_eV": 2.92, "highest_plasma_frequency_eV": 4.4, "resistivity_times_mean_free_path_along_best_axis_1e-16_ohm_m2": 10.7, "resistivity_times_mean_free_path_along_worst_axis_1e-16_ohm_m2": 20.9, "spin_polarisation_of_current_percent": -7}, "ground_state": {"method": "r²SCAN", "program": "dft", "energy_above_hull_meV_per_atom": 54, "magnetic_order": "ferromagnetic", "kind_of_order_is_decided_in_this_method": false}, "notes_on_the_results": {"notes": ["The plasma frequency is 4.40 eV in the ab plane and 2.92 along c, with a root mean square of 3.97.", "The resistivity times λ is 10.7 × 10⁻¹⁶ Ω m² in the ab plane and 20.9 along c, with a harmonic mean of 12.8.", "The mean plasma frequency is 2.70 eV for the majority spin and 2.90 eV for the minority spin, which add in squares. In these sums the two spins have 0.43 and 0.34 states per eV and atom, with root-mean-square velocities of 3.48 and 4.19 × 10⁵ m/s. With one relaxation time, the current's spin polarisation is 7%, in favour of the minority spin.", "The remaining notes are on the crystal's structure and ground state.", "The magnetic order is undecided, since the lowest states are too close to rank with confidence.", "The ground state leaves out spin–orbit coupling, which is strong on Ru, and can change or remove the moments, and with them the order and any gap."]}, "run_times": {"this_property": ["r²SCAN single point with band energies, 7 runs (12 atoms, 486 k-points, spin-polarised): from 15 s (bands at 48 k-points) to 59 s (bands at 320 k-points) on 16 vCPUs (AMD EPYC), summing to 4.2 min.", "BoltzTraP2, band interpolation and Boltzmann transport, 4 runs (12 atoms, 25 bands): from 5 s (48 irreducible k-points) to 12 s (488 irreducible k-points) on 4 vCPUs (AMD EPYC), summing to 30 s.", "Together these used 69 vCPU-minutes."]}}